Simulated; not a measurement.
{"formula": "Ba2Si5N8", "space_group": "Pmn2_1", "property": "point defect", "of": {"defect": "Ni on Si's site", "site": ["Si", "4b", 0.2493, 0.6639, 0.1887]}, "method": {"name": "HSE06 supercell at one k-point, with the atoms held where r²SCAN left them after a search in PBEsol, and corrected for its size", "program": "VASP 6.6.1, with our DFT code for the band gap and the permittivities, and pydefect 0.10.1 for the correction", "known_error": "Twelve levels of V to Ni in five semiconductors, none an oxide or halide, lay 0.2 eV too near the valence band on average and up to 0.75."}, "notes": ["The remaining notes are on the crystal's structure and ground state.", "The gap in r²SCAN is typically 20 to 30% too narrow, by our tests."], "caution": "Some of these results are doubtful; see the notes after them.", "structure": {"cell": {"a": 5.784, "b": 6.968, "c": 9.387}, "sites": [["Ba", "2a", 0, 0.1201, 0], ["Ba", "2a", 0, 0.1442, 0.3676], ["Si", "2a", 0, 0.5804, 0.9072], ["Si", "2a", 0, 0.6001, 0.4712], ["Si", "2a", 0, 0.9475, 0.6903], ["Si", "4b", 0.2493, 0.6639, 0.1887], ["N", "2a", 0, 0.4235, 0.6031], ["N", "2a", 0, 0.5818, 0.0973], ["N", "2a", 0, 0.8014, 0.8386], ["N", "2a", 0, 0.8242, 0.5327], ["N", "4b", 0.2383, 0.0947, 0.6982], ["N", "4b", 0.2469, 0.554, 0.3611]], "relaxed_in": "r²SCAN", "starting_structure": "a calculated one from the Materials Project"}, "values": {"stable_charges": null, "transition_levels": null}, "ground_state": {"method": "r²SCAN", "program": "our DFT code", "energy_above_hull_meV_per_atom": 0, "magnetic_order": "none"}, "notes_on_the_results": {"notes": ["Charges from +2 to −4 were calculated, in a supercell of 120 atoms whose images lie 11.7 Å apart. There, at one mean-value k-point, away from Γ, VASP relaxed 35 defect structures with PBEsol, and then, with r²SCAN, the best at each charge that the defect held. A relaxation stops, often at its first step in the second functional, once it is predicted to gain under 4 meV more in the first or 8 meV in the second, and that gain is counted. One that runs out of steps may have up to 50 meV left. The size correction (after Kumagai and Oba) uses a static permittivity of 10.2 to 12.2 by axis. Of three sites it is on the one that is lowest at a charge of −2, by 0.22 and 1.33 eV in PBEsol. Its other charges were started only there, and on another site its levels may differ. Of the four sites that Si has, only three were calculated.", "VASP then ran HSE06 on six of the defect's structures and on the perfect cell, with the atoms held. Those are the states that were stable in r²SCAN or might become so, with any other spin that lay lowest in PBEsol but that neither of the two could hold, and the hybrid hasn't tested any other charge. The valence-band top is the perfect cell's highest level, moved by r²SCAN's step from its k-point to the true top, and the gap of 4.1 eV is HSE06's by our DFT code.", "Its levels in HSE06 aren't settled, since not every run finished soundly.", "Counting from the valence-band top, the study from r²SCAN's energies, in the same gap, has (+2/0) unsettled at 0.23 eV; (0/−1) at 0.97 eV; (−1/−2) at 2.39 eV; (−2/−3) at 4.01 eV. Not all of that study's levels are settled.", "These further numbers aren't settled. By HSE06's own states, at 0, −1, −2 and −3, (0/−1) lies 0.61 eV above the valence-band top, (−1/−2) lies 1.96 eV above the valence-band top and (−2/−3) lies 0.06 eV below the conduction-band bottom."]}, "run_times": {"this_property": ["Our DFT code, r²SCAN single point (30 atoms, 24 k-points): 14 s on 4 vCPUs (AMD EPYC).", "Our DFT code, HSE06 single point with band energies (30 atoms, 18 k-points, bands at 2 k-points): 1.9 min on 16 vCPUs (AMD EPYC).", "Our DFT code, r²SCAN single point with band energies (30 atoms, 75 k-points, bands at 4 k-points): 9 s on 16 vCPUs (AMD EPYC).", "Our DFT code, r²SCAN DFPT Γ-point phonons, permittivity and Born charges with their ground state (30 atoms, 24 k-points, further k-points of its own for the field's response): 82 s on 16 vCPUs (AMD EPYC).", "pydefect, finite-size charge corrections, 41 runs: 2 to 5 s each on 4 vCPUs (AMD EPYC), summing to 1.9 min.", "Its runs, timed or not, include those on the perfect crystal, and the semilocal search for the defect's structures."]}}